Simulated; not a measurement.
{"formula": "MgV4O8", "space_group": "Cm", "property": "effective masses", "method": {"name": "r²SCAN+U without spin–orbit coupling or phonons, as the bare bands' conductivity masses, averaged over each edge's carriers at 300 K", "program": "The DFT code and BoltzTraP2 26.3.1", "known_error": "Our tests don't cover masses that fail their checks, or that are from a gap under 0.1 eV."}, "notes": ["Carrier masses, by BoltzTraP2 on the DFT code's bands in r²SCAN+U without spin–orbit coupling, whose gap is 0.10 eV. They are averaged over the carriers in all of a band edge's valleys at 300 K, with one relaxation time. Below, k is in the reciprocal axes of the conventional cell. The figures in these notes are only a guide, and aren't given as values.", "Values are capped at 50 mₑ. A heavier mass is only rough, and the interpolation's noise can make it far too light.", "These masses can depend strongly on the U, and with the same U two codes differed by a quarter in one of our tests. Real carriers in such a crystal may hop as small polarons, which are left out.", "The remaining notes are on the crystal's structure and ground state.", "In our tests on oxides, the gap in r²SCAN with a U missed measured ones by 0.5 eV on average, and was about as often too wide as too narrow.", "r²SCAN+U can choose the wrong magnetic order, or give one to a crystal that really has none."], "caution": "Some of these results are doubtful; see the notes after them.", "values": {"electron_mass_mₑ": null, "hole_mass_mₑ": null}, "structure": {"cell": {"a": 14.23, "b": 2.949, "c": 9.357, "beta": 130.43}, "sites": [["Mg", "2a", 0, 0, 0], ["V", "2a", 0.0177, 0, 0.7065], ["V", "2a", 0.2921, 0, 0.6287], ["V", "2a", 0.5063, 0, 0.3622], ["V", "2a", 0.8086, 0, -0.0023], ["O", "2a", 0.1303, 0, 0.4539], ["O", "2a", 0.2013, 0, 0.9057], ["O", "2a", 0.4544, 0, 0.1013], ["O", "2a", 0.5038, 0, 0.8539], ["O", "2a", 0.5191, 0, 0.5754], ["O", "2a", 0.8118, 0, 0.7911], ["O", "2a", 0.8348, 0, 0.5507], ["O", "2a", 0.8807, 0, 0.2384]], "relaxed_in": "r²SCAN+U (U = 1 eV on V)", "starting_structure": "a calculated one from the Materials Project"}, "ground_state": {"method": "r²SCAN+U", "program": "dft", "energy_above_hull_meV_per_atom": 95, "magnetic_order": "ferromagnetic"}, "notes_on_the_results": {"notes": ["Electrons, whose edge lies at the zone-boundary point k = (0, 0, 0.5): 1.65 mₑ along b, 1.76 at 8° from the normal to the ab plane and 34.8 at 8° from a, with a harmonic mean of 2.50. Their density-of-states mass, that of one band with both spins which would hold as many carriers as all their valleys do, is 1.94 mₑ. At the edge's own wavevector, the next band of its spin lies 0.68 eV higher. Among the states within 0.1 eV of the edge, that vertical distance falls to about 0.38 eV. The other spin's edge lies about 1.34 eV higher.", "Holes, whose edge lies at a point near k = (0, 0.48, 0): 3.83 mₑ along b, 3.86 at 2° from the normal to the bc plane and 56 at 2° from c, with a harmonic mean of 5.57. Their density-of-states mass, that of one band with both spins which would hold as many carriers as all their valleys do, is 5.63 mₑ. At the edge's own wavevector, the next band of its spin lies 0.31 eV lower. Among the states within 0.1 eV of the edge, that vertical distance falls to about 0.11 eV. The other spin's edge lies about 2.53 eV lower.", "With a gap under 0.1 eV the masses are unsure, since a slight error in the levels could close it, or change a light mass greatly.", "The remaining notes are on the crystal's structure and ground state.", "Another structure of this formula, one from the Materials Project in space group C2/m, lies 28 meV per atom below the crystal."]}, "run_times": {"this_property": ["r²SCAN+U single point with band energies, 5 runs (13 atoms, 1,296 k-points, spin-polarised): from 1.8 min (bands at 104 k-points) to 4.0 min (bands at 57 k-points) on 16 vCPUs, summing to 13 min.", "BoltzTraP2, band interpolation and Boltzmann transport (13 atoms, 6 bands, 419 irreducible k-points): 8 s on 4 vCPUs (AMD EPYC).", "Together these used 3.5 vCPU-hours."]}}